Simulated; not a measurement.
{"formula": "RuCuAl2", "space_group": "Cmme", "property": "plasma frequency and Fermi velocity", "method": {"name": "r²SCAN", "program": "The DFT code and BoltzTraP2 26.3.1", "known_error": "In our tests on 28 metals, its plasma frequencies missed the measured ones by 13% in the median and were mostly too high, most of all in the magnets Fe and FeSn, at 1.7 and 2.6 times the measured."}, "notes": ["BoltzTraP2 interpolated the bands from 310 irreducible k-points. The sums over the Fermi surface are at 300 K, without spin–orbit coupling. The plasma frequency is Drude's, unscreened. All electrons are taken to have one mean free path λ, which isn't calculated. Correlations that make electrons heavier are left out."], "structure": {"cell": {"a": 5.07, "b": 8.133, "c": 5.116}, "sites": [["Ru", "4g", 0, 0.25, 0.3137], ["Cu", "4a", 0.25, 0, 0], ["Al", "4b", 0.25, 0, 0.5], ["Al", "4g", 0, 0.25, 0.8164]], "relaxed_in": "r²SCAN", "starting_structure": "a calculated one, made by putting other elements into a structure from the Materials Project or the Crystallography Open Database and relaxing it with the learned potential PET-OMat"}, "values": {"plasma_frequency_eV": 3.23, "rms_fermi_velocity_1e5_m_per_s": 3.19, "resistivity_times_mean_free_path_1e-16_ohm_m2": 18.4, "lowest_plasma_frequency_eV": 2.93, "highest_plasma_frequency_eV": 3.53, "resistivity_times_mean_free_path_along_best_axis_1e-16_ohm_m2": 16.0, "resistivity_times_mean_free_path_along_worst_axis_1e-16_ohm_m2": 22.5}, "ground_state": {"method": "r²SCAN", "program": "dft", "energy_above_hull_meV_per_atom": 54, "magnetic_order": "none"}, "notes_on_the_results": {"notes": ["The plasma frequency is 3.53 eV along c, 3.19 along a and 2.93 along b, with a root mean square of 3.23. On their own k-mesh, these sums have 0.52 states per eV and atom at the Fermi level.", "The resistivity times λ is 16.0 × 10⁻¹⁶ Ω m² along c, 17.8 along a and 22.5 along b, with a harmonic mean of 18.4."]}, "run_times": {"this_property": ["r²SCAN single point with band energies (8 atoms, 448 k-points, bands at 138 k-points): 14 s on 4 vCPUs (AMD EPYC).", "r²SCAN single point with band energies, 2 runs (8 atoms, 448 k-points): 7 s (bands at 310 k-points) and 8 s (bands at 320 k-points) on 16 vCPUs (AMD EPYC).", "BoltzTraP2, band interpolation and Boltzmann transport, 2 runs (8 atoms, 4 bands): 3 s (138 irreducible k-points) and 4 s (310 irreducible k-points) on 4 vCPUs (AMD EPYC).", "Together these used 5.4 vCPU-minutes."]}}